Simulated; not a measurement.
{"formula": "OsB2", "space_group": "Pmmn", "property": "relaxed structure and ground state", "method": {"name": "vdW-DF-cx", "program": "VASP 6.6.1", "in_general": "The crystal is relaxed with density functional theory in VASP, a plane-wave PAW code, using vdW-DF-cx, a nonlocal van der Waals functional, with spin. DFT starts from a learned potential's guess (PET-MAD or PET-OMat) where that lies near the starting structure, and from the starting structure too where the guess goes far. A few collinear magnetic orders are tried wherever a moment survives, and the relaxation keeps the starting symmetry unless such an order lowers it. All this is at 0 K, for perfectly ordered crystals, without zero-point energy, spin–orbit coupling or a Hubbard U. VASP gives the energies, forces and stresses, and our own optimiser moves the atoms and the cell, with the stress corrected for the finite cutoff."}, "values": {"volume_Å3_per_atom": 9.16, "density_g_per_cm3": 12.8, "formation_energy_eV_per_atom": -0.214, "band_gap_eV": 0.0, "magnetic_order": "none"}, "structure": {"origin_choice": 2, "cell": {"a": 2.871, "b": 4.689, "c": 4.081}, "sites": [["Os", "2a", 0.25, 0.25, 0.1541], ["B", "4e", 0.25, 0.056, 0.6392]], "relaxed_in": "vdW-DF-cx", "starting_structure": "a measured one from the Crystallography Open Database", "before_relaxation": {"space_group": "Pmmn", "origin_choice": 2, "cell": {"a": 2.872, "b": 4.684, "c": 4.076}, "sites": [["Os", "2a", 0.25, 0.25, 0.1535], ["B", "4e", 0.25, 0.058, 0.632]]}}, "measured": ["Measured at an unlisted temperature: a = 2.872 Å, b = 4.684 Å and c = 4.076 Å (Acta Chemica Scandinavica, 1963; COD 1510804). The relaxed volume is 0.2% larger. In the measured cell, the relaxed fractional coordinates put every atom within 0.04 Å of its measured place."], "notes_on_the_results": {"notes": ["Relaxed OsB₂: space group Pmmn, 6 atoms in the primitive cell, 9.16 Å³ per atom, 12.80 g/cm³", "Neighbours: Os has 8 B (2 at 2.18, 4 at 2.20 and 2 at 2.29 Å) and 6 Os (2 at 2.87 and 4 at 3.02 Å). B has 3 B (1 at 1.82 and 2 at 1.90 Å) and 4 Os (1 at 2.18, 2 at 2.20 and 1 at 2.29 Å).", "Formation energy: −0.214 eV per atom, from hcp Os (space group P6_3/mmc) and α-rhombohedral B (space group R-3m).", "Magnetism: no moments. No lower state came from starting with parallel spins.", "Band gap (vdW-DF-cx): none, so it is a metal. The density of states at the Fermi level, averaged over about 0.1 eV, is 0.20 per eV per atom."]}, "run_times": {"this_calculation": ["VASP, vdW-DF-cx single point, 4 runs (6 atoms): from 19 s (90 k-points, spin-polarised, light settings) to 65 s (400 k-points, light settings) on 16 vCPUs (AMD EPYC), summing to 2.7 min.", "The learned potential PET-OMat, finite-difference Hessian to precondition DFT's relaxation, 2 runs (6 atoms): 10 to 11 s each on 4 vCPUs (AMD EPYC).", "VASP, vdW-DF-cx relaxation, 2 runs (6 atoms): 90 s (350 k-points, 4 steps) and 2.1 min (840 k-points, 3 steps) on 16 vCPUs (AMD EPYC).", "VASP, vdW-DF-cx single point with band energies (6 atoms, 756 k-points, bands at 345 k-points): 62 s on 16 vCPUs (AMD EPYC).", "Together these used 2.0 vCPU-hours."]}}